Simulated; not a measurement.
{"formula": "Sr2BiScO6", "space_group": "P2_1/c", "property": "Bader charges", "method": {"name": "r²SCAN, with Bader's analysis of the density", "program": "our DFT code", "known_error": "In our tests on over 100 crystals, our DFT code's and VASP's mean charges of an element differed by 0.01 e in the median, and by about 0.3 e at most, in perchlorates, where our DFT code's match a calculation with all the electrons."}, "notes": ["A Bader charge is not an oxidation state: in a salt it's usually smaller, and in an alloy it also counts how the atoms share the space.", "Our own script averages the atoms' charges, and gives any maximum of the density on a bond between two like atoms of a non-metal or metalloid to those atoms.", "The values leave out spin–orbit coupling.", "The remaining notes are on the crystal's structure and ground state.", "The gap in r²SCAN is typically 20 to 30% too narrow, by our tests."], "values": {"mean_charges_e": {"Sr": 1.63, "Bi": 2.6, "Sc": 2.1, "O": -1.33}, "mean_basin_volumes_Å3": {"Sr": 16.4, "Bi": 12.0, "Sc": 8.3, "O": 14.2}}, "structure": {"cell": {"a": 5.785, "b": 5.827, "c": 10.029, "beta": 125.2}, "sites": [["Sr", "4e", 0.2574, 0.0331, 0.7502], ["Bi", "2a", 0, 0, 0], ["Sc", "2d", 0.5, 0, 0.5], ["O", "4e", 0.1755, 0.0186, 0.2499], ["O", "4e", 0.252, 0.714, 0.0393], ["O", "4e", 0.3254, 0.2139, 0.0393]], "relaxed_in": "r²SCAN", "starting_structure": "a calculated one from the Alexandria database"}, "ground_state": {"method": "r²SCAN", "program": "our DFT code", "energy_above_hull_meV_per_atom": 0, "magnetic_order": "none"}, "run_times": {"this_property": ["Our DFT code, r²SCAN single point with Bader charges (20 atoms, 150 k-points): 14 s on 16 vCPUs (AMD EPYC)."]}}